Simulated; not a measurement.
{"material": "amorphous SiO₂", "defect": "S in place of O", "method": "These results are calculated by density functional theory, in the hybrid HSE06 unless a key names another functional. The film is modelled by 6 periodic cells, with no surface, which were chosen from 12 for a low energy, a wide gap and few dangling bonds. First the learned potential PET-MAD-S 1.6 quenched them from the melt at about 80 K/ps, with springs to keep hot anions from pairing. r²SCAN then aged each by keeping whichever of over 100 local disturbances lowered it, and r²SCAN+rVV10 relaxed it to zero stress. Plain r²SCAN then relaxed its atoms once more. Each site is a random O atom of a cell. The film only relaxes about the defect, and isn't melted or annealed with it, so an impurity that was there during growth may be bonded otherwise. Our plane-wave PAW DFT code relaxed each charge at fixed volume and spin, first in r²SCAN (500 eV) from distorted starts and from the neighbouring charges' structures, and then in HSE06 (450 eV) from the best of those, at the k-point (¼, ¼, ¼), with Γ too for the band edges. Spin–orbit coupling and zero-point motion are left out. Charged cells have Kumagai and Oba's correction, and vertical levels that of Gake et al., both in our own code, with the film's dielectric constants from perturbation theory in r²SCAN, at Γ in one to three of its cells.", "known_error": "In our tests, mostly on vacancies, H and main-group guests in oxides and nitrides, a site's thermodynamic level in HSE06 moved by 0.05 eV in VASP at the same structures (root mean square), by 0.2 in a cell four times as large, and by 0.2 with 60% more starts, which moved a mean of six sites by 0.1. Most hardly moved, and a few by 1 eV or more. Those starts moved HSE06's vertical levels by 0.4 eV, and formation energies in both HSE06 and r²SCAN by 0.2, apart from two sites in Si₃N₄. Where we compared them, HSE06's gaps of such cells lay from about 1.5 eV under measured ones (SiO₂ and AlN) to about 1 over (Nb₂O₅), so whether a level near an edge is in a real film's gap isn't settled.", "check_against_measurements": "In HSE06, eleven vertical levels in amorphous oxides were 0.9 eV from measured absorption, photoemission and detrapping energies (root mean square), which misses our bar of 0.6, though an absorption also has the attraction that these leave out. The error in a change was 1.2 eV, against 2.1 for predicting none. HSE06's thermodynamic levels in two silicate glasses failed against redox potentials in melts: under 80% of pairs were in order, and changes were worse than predicting none. A melt compensates each charge and these cells don't, and the errors follow the defect's charge, by about 1 eV for each unit.", "warnings": ["Some of these results are doubtful; see the notes after them."], "definitions": "A level is the Fermi level at which two relaxed charges are equal in energy, whatever barrier lies between them. A vertical level keeps the atoms of its first charge, and has no attraction between electron and hole. Each method's edges are its own highest filled and lowest empty levels of the same cell with nothing added. They can be tail states, and they and the film's own traps can lie on the miscoordinated atoms that a fast quench leaves. U is the level at which a charge gains an electron less that at which it loses one. It is given only at sites where every carrier is on or beside the defect, so its mean needn't be the difference of the mean levels. A carrier counts as spread if under about half of it lies in a sphere of 15 atoms' volume. So small a cell can't hold a shallow, hydrogen-like state. A state with no unpaired electron is spin-restricted. Each method has its own state of each charge, which is the lowest that it found, except that one with a spread carrier has to be 0.7 eV lower to count, and one with a carrier trapped elsewhere 0.5 eV. Charges that weren't tried can be lower, as the film itself can trap further carriers. A bond is any contact within 0.45 Å of the covalent radii's sum that no third atom bridges at over 80°. Formation energies have the Fermi level at the method's own valence edge, and exchange atoms with orthorhombic S₈ and O₂ molecules. They leave out what the glass itself gained, where undoing the defect shows a gain.", "charges_tried": ["+2", "+1", "0", "−1"], "sites": 6, "levels": [{"charges": "+2/+1", "above_valence_edge_in_hse06_ev": {"mean": 0.85, "standard_deviation": 0.39, "sites": 6}, "below_conduction_edge_in_hse06_ev": {"mean": 6.65, "standard_deviation": 0.41, "sites": 6}, "above_valence_edge_by_site_in_hse06_ev": [0.46, 0.93, 0.72, 1.55, 0.86, 0.56], "above_valence_edge_in_r2scan_ev": {"mean": -0.19, "standard_deviation": 0.36, "sites": 6}}, {"charges": "+1/0", "above_valence_edge_in_hse06_ev": {"mean": 1.4, "standard_deviation": 0.06, "sites": 6}, "below_conduction_edge_in_hse06_ev": {"mean": 6.09, "standard_deviation": 0.08, "sites": 6}, "above_valence_edge_by_site_in_hse06_ev": [1.43, 1.32, 1.44, 1.35, 1.49, 1.36], "above_valence_edge_in_r2scan_ev": {"mean": 0.58, "standard_deviation": 0.05, "sites": 6}}, {"charges": "0/−1", "above_valence_edge_in_hse06_ev": {"mean": 7.43, "standard_deviation": 0.27, "sites": 6}, "below_conduction_edge_in_hse06_ev": {"mean": 0.06, "standard_deviation": 0.27, "sites": 6}, "above_valence_edge_by_site_in_hse06_ev": [7.7, 7.22, 7.22, 7.54, 7.76, 7.15], "above_valence_edge_in_r2scan_ev": {"mean": 6.47, "standard_deviation": 0.24, "sites": 6}, "notes_on_hse06": ["At 3 of the 6 sites it lies above the conduction edge, so charge −1 is at best metastable."]}, {"charges": "+2/0", "above_valence_edge_in_hse06_ev": {"mean": 1.12, "standard_deviation": 0.19, "sites": 6}, "below_conduction_edge_in_hse06_ev": {"mean": 6.37, "standard_deviation": 0.21, "sites": 6}, "above_valence_edge_by_site_in_hse06_ev": [0.94, 1.12, 1.08, 1.45, 1.18, 0.96], "above_valence_edge_in_r2scan_ev": {"mean": 0.2, "standard_deviation": 0.18, "sites": 6}}], "vertical_levels": [{"from_charge": "+2", "to_charge": "+1", "above_valence_edge_in_hse06_ev": {"mean": 4.31, "standard_deviation": 0.44, "sites": 6}, "below_conduction_edge_in_hse06_ev": {"mean": 3.19, "standard_deviation": 0.47, "sites": 6}, "above_valence_edge_by_site_in_hse06_ev": [3.74, 4.54, 4.69, 4.63, 4.49, 3.74]}, {"from_charge": "+1", "to_charge": "+2", "above_valence_edge_in_hse06_ev": {"mean": -0.45, "sites": 1}, "below_conduction_edge_in_hse06_ev": {"mean": 7.89, "sites": 1}, "above_valence_edge_by_site_in_hse06_ev": [null, null, null, null, -0.45, null], "notes_on_hse06": ["At 5 of the 6 sites there is no value, as a carrier lay away from the defect, the orbital nearest the gap wasn't the defect's, the changed state wasn't found on it, or a calculation failed. The mean leaves such sites out.", "At 1 of the 6 sites it lies within the valence band."]}, {"from_charge": "+1", "to_charge": "0", "above_valence_edge_in_hse06_ev": {"mean": 2.96, "standard_deviation": 0.73, "sites": 6}, "below_conduction_edge_in_hse06_ev": {"mean": 4.54, "standard_deviation": 0.75, "sites": 6}, "above_valence_edge_by_site_in_hse06_ev": [2.73, 2.52, 2.65, 2.65, 4.44, 2.75]}, {"from_charge": "0", "to_charge": "+1", "above_valence_edge_in_hse06_ev": {"mean": 0.23, "standard_deviation": 0.06, "sites": 6}, "below_conduction_edge_in_hse06_ev": {"mean": 7.26, "standard_deviation": 0.06, "sites": 6}, "above_valence_edge_by_site_in_hse06_ev": [0.27, 0.19, 0.31, 0.25, 0.14, 0.21]}, {"from_charge": "−1", "to_charge": "0", "above_valence_edge_in_hse06_ev": {"mean": 4.94, "standard_deviation": 0.26, "sites": 6}, "below_conduction_edge_in_hse06_ev": {"mean": 2.55, "standard_deviation": 0.27, "sites": 6}, "above_valence_edge_by_site_in_hse06_ev": [5.2, 4.5, 4.82, 5.03, 5.18, 4.91]}], "u_by_charge_in_hse06_ev": {"+1": {"mean": 0.55, "standard_deviation": 0.42, "sites": 6}, "0": {"mean": 6.03, "standard_deviation": 0.24, "sites": 6}}, "states_in_hse06": [{"charge": "+2", "sites_by_where_its_carriers_lie": {"on or beside the defect": 6}, "sites_where_it_is_the_lowest_of_the_charges_tried_somewhere_in_the_gap": 6, "sites_by_unpaired_electrons": {"0": 6}, "sites_with_a_new_bond_between_anions": {"O–S": 6}, "bonds_of_the_added_S": {"Si": {"mean_number": 1.3, "mean_length_angstrom": 2.25}, "O": {"mean_number": 1.0, "mean_length_angstrom": 1.76}}, "formation_energy_in_r2scan_ev": {"mean": 3.52, "standard_deviation": 0.65, "sites": 6}}, {"charge": "+1", "sites_by_where_its_carriers_lie": {"on or beside the defect": 6}, "sites_where_it_is_the_lowest_of_the_charges_tried_somewhere_in_the_gap": 5, "sites_by_unpaired_electrons": {"1": 6}, "sites_by_element_with_most_spin": {"S": 6}, "spin_on_the_added_S_where_the_state_has_unpaired_electrons": {"mean": 0.82, "standard_deviation": 0.06, "sites": 6}, "bonds_of_the_added_S": {"Si": {"mean_number": 1.8, "mean_length_angstrom": 2.19}}, "formation_energy_in_r2scan_ev": {"mean": 3.32, "standard_deviation": 0.63, "sites": 6}}, {"charge": "0", "sites_where_it_is_the_lowest_of_the_charges_tried_somewhere_in_the_gap": 6, "sites_by_unpaired_electrons": {"0": 6}, "bonds_of_the_added_S": {"Si": {"mean_number": 2.0, "mean_length_angstrom": 2.09}}, "formation_energy_in_r2scan_ev": {"mean": 3.91, "standard_deviation": 0.59, "sites": 6}}, {"charge": "−1", "sites_by_where_its_carriers_lie": {"on or beside the defect": 6}, "sites_where_it_is_the_lowest_of_the_charges_tried_somewhere_in_the_gap": 3, "sites_by_unpaired_electrons": {"1": 6}, "sites_by_element_with_most_spin": {"Si": 6}, "spin_on_the_added_S_where_the_state_has_unpaired_electrons": {"mean": 0.23, "standard_deviation": 0.04, "sites": 6}, "bonds_of_the_added_S": {"Si": {"mean_number": 2.0, "mean_length_angstrom": 2.22}}, "formation_energy_in_r2scan_ev": {"mean": 10.38, "standard_deviation": 0.53, "sites": 6}}], "film": {"cells": 6, "atoms_in_a_cell": {"O": 72, "Si": 36}, "atoms_of_all_its_cells_by_number_of_bonds_in_r2scan": {"O": {"2": 432}, "Si": {"4": 216}}, "density_in_r2scan_rvv10_g_per_cm3": 2.26, "static_dielectric_constant_in_r2scan": 3.8, "electronic_dielectric_constant_in_r2scan": 2.14, "gap_in_hse06_ev": 7.49, "gap_in_r2scan_ev": 6.37, "cells_found_to_trap_one_hole_stably_with_nothing_added_in_hse06": "2 of 6", "cells_found_to_trap_one_electron_stably_with_nothing_added_in_hse06": "1 of 6"}, "notes_on_the_results": {"warnings": ["HSE06 often shares a hole between two O in silica, as at five of our six sites of Al there, where spin resonance finds it on one."]}, "run_times": ["a batch of r²SCAN relaxations in our DFT code, 94 runs (108 atoms): 15 to 1,081 s each on 16 vCPUs (AMD EPYC, Intel Xeon).", "a batch of r²SCAN single points in our DFT code, 6 runs (108 atoms): 9 to 12 s each on 16 vCPUs (AMD EPYC).", "a batch of HSE06 relaxations in our DFT code, 37 runs (2 to 108 atoms): 22 to 732 s each on 16 vCPUs (AMD EPYC, Intel Xeon).", "a batch of HSE06 single points in our DFT code, 12 runs (108 atoms): 28 to 735 s each on 16 vCPUs (AMD EPYC)."]}